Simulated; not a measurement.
{"formula": "TiMnIr2", "space_group": "P4/mmm", "property": "relaxed structure and formation energy", "method": {"name": "r²SCAN", "program": "dft", "known_error": "On magnetic metals in our tests, it missed measured formation enthalpies by 0.08 eV per atom and volumes by 2% on average. Its competing phases and elements may have used any of our builds. Put on one zero, their energies agreed within 0.13 meV per atom in nine of ten, but about one magnetic run in fifty ended in another state."}, "notes": ["A learned potential took the relaxation's first steps, and DFT finished it. No distortion of lower symmetry was looked for, except any that an order of spins or orbitals brings, so the crystal may be unstable against one.", "The values with spin–orbit coupling rest on a further run, with no atom moved and the spins started along c. All the others leave it out.", "The hull is built from a list of measured and predicted phases of these elements, in the same method. Most of those were relaxed by a learned potential and then loosely by DFT, which in a few left the potential's cell as it was.", "In our tests the cohesive energies of 22 transition metals missed by 0.4 eV per atom on average, and a compound carries its elements' errors in proportion.", "The states at the Fermi level are averaged over about 0.1 eV.", "The formation energy is relative to ω-Ti (lower in r²SCAN than its usual form), antiferromagnetic δ-Mn (lower in r²SCAN than its usual form) and fcc Ir.", "r²SCAN can give a metal moments that are too large, or that the real one lacks, and can choose the wrong order."], "caution": "Some of these results are doubtful; see the notes after them.", "structure": {"cell": {"a": 4.059, "c": 3.473}, "sites": [["Ti", "1a", 0, 0, 0], ["Mn", "1c", 0.5, 0.5, 0], ["Ir", "2e", 0, 0.5, 0.5]], "relaxed_in": "r²SCAN", "before_relaxation": {"source": "a calculated one from the Open Quantum Materials Database", "space_group": "P4/mmm", "cell": {"a": 3.997, "c": 3.555}, "sites": [["Ti", "1a", 0, 0, 0], ["Mn", "1c", 0.5, 0.5, 0], ["Ir", "2e", 0, 0.5, 0.5]]}}, "values": {"formation_energy_eV_per_atom": -0.778, "energy_above_hull_meV_per_atom": 0, "cohesive_energy_eV_per_atom": 6.32, "band_gap_eV": 0.0, "states_at_fermi_level_per_eV_per_atom": 0.31, "unenhanced_sommerfeld_coefficient_mJ_per_K2_per_mol_of_atoms": 0.72, "density_g_per_cm3": 14.14, "volume_Å3_per_atom": 14.3, "magnetic_order": "antiferromagnetic", "kind_of_order_is_decided_in_this_method": true, "net_moment_μB_per_formula_unit": 0.0, "formation_energy_with_spin_orbit_eV_per_atom": -0.771, "band_gap_with_spin_orbit_eV": 0.0, "states_at_fermi_level_with_spin_orbit_per_eV_per_atom": 0.32, "dimensions_of_bonding": 3, "is_polar": false, "nearest_neighbours_Å": {"Mn–Ir": 2.67, "Ti–Ir": 2.67}, "neighbours": {"Ti": "8 Ir at 2.67 Å and 4 Mn at 2.87 Å [cuboctahedron]", "Mn": "8 Ir at 2.67 Å and 4 Ti at 2.87 Å [cuboctahedron]", "Ir": "4 Ti at 2.67 Å, 4 Mn at 2.67 Å and 4 Ir at 2.87 Å [cuboctahedron]"}, "shortest_distances_of_other_pairs_Å": {"Ti–Ti": 3.47, "Mn–Mn": 3.47}, "lowest_mixture_of_other_formulas": [{"formula": "Ti5MnIr6", "space_group": "Immm", "share_of_atoms": 0.6, "formation_energy_eV_per_atom": -0.893, "structure_is_by_analogy": true}, {"formula": "MnIr", "space_group": "P4/mmm", "share_of_atoms": 0.4, "formation_energy_eV_per_atom": -0.471, "structure_is_by_analogy": true}], "energy_above_that_mixture_meV_per_atom": -54}, "notes_on_the_results": {"notes": ["Another structure of this formula, one from the Materials Project in space group Fm-3m, is level with the crystal, and has nearly the same volume.", "In its magnetic order, a distortion strains the crystal by up to 0.2%, which is averaged out in the structure that is given."]}, "run_times": {"relaxation_and_ground_state": ["The learned potential PET-OMat, first guess at the structure, which DFT may not use (4 atoms): 10 s on 4 vCPUs (AMD EPYC).", "r²SCAN single point, 21 runs (spin-polarised): from 6 s (4 atoms, 144 k-points) to 33 s (16 atoms, 196 k-points, light settings) on 4 vCPUs (AMD EPYC), summing to 5.0 min.", "r²SCAN single point, 6 runs (spin-polarised): from 9 s (8 atoms, 792 k-points) to 19 s (16 atoms, 192 k-points, light settings) on 16 vCPUs (AMD EPYC), summing to 82 s.", "r²SCAN relaxation, 2 runs (4 atoms, spin-polarised): 13 s (576 k-points, 4 steps) and 33 s (686 k-points, 10 steps) on 4 vCPUs (AMD EPYC).", "r²SCAN relaxation, 7 runs (spin-polarised): from 11 s (8 atoms, 336 k-points, 4 steps) to 52 s (16 atoms, 180 k-points, 8 steps) on 16 vCPUs (AMD EPYC), summing to 2.7 min.", "r²SCAN single point with band energies (8 atoms, 792 k-points, bands at 304 k-points, spin-polarised): 24 s on 16 vCPUs (AMD EPYC).", "r²SCAN single point with density of states (8 atoms, 216 k-points, 1,728-point k-mesh for the density of states, spin-polarised): 14 s on 16 vCPUs (AMD EPYC).", "r²SCAN+SOC single point with density of states (8 atoms, 216 k-points, 1,728-point k-mesh for the density of states): 39 s on 16 vCPUs (AMD EPYC).", "Together these used 1.8 vCPU-hours."]}}